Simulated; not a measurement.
{"formula": "Ta5Mn4Rh", "space_group": "P4/mmm", "property": "electric field gradients and quadrupole couplings", "method": {"name": "r²SCAN", "program": "dft", "known_error": "In our tests on 74 crystals, none a known magnet or with a U, 83 quadrupole couplings lay typically 10% from the measured ones, but small ones can be far off, and in four salts with nearly degenerate d orbitals Fe's Mössbauer splittings were mostly 1.6 to 3 times too large."}, "notes": ["The gradients are for atoms at rest. Vzz is the tensor's principal value of largest size. A coupling is the size of eQVzz/h, for the isotope's tabulated quadrupole moment Q (Stone, IAEA, INDC(NDS)-0833, 2021). A site's number counts its element's sites in the structure's order.", "Spin–orbit coupling is left out, which can move the gradients at and beside Ta. In our tests it moved some heavy elements' by next to nothing, and Bi's in Bi₂Se₃ by over half.", "The gradients are those of the magnetic state, whose order, uneven filling of the orbitals or slight distortion can give a site a gradient or an asymmetry that the structure's symmetry forbids. Where it makes a site's atoms differ, the largest is given. An NQR line leaves out the hyperfine field of that order, which would split it.", "The remaining notes are on the crystal's structure and ground state.", "The magnetic orders were compared without spin–orbit coupling, which is strong on Rh, and can change which is lowest."], "caution": "Some of these results are doubtful; see the notes after them.", "values": {"sites": {"Ta1": {"Vzz_1e21_V_per_m2": -0.88, "asymmetry": 0.0, "isotope": "181Ta", "quadrupole_coupling_size_MHz": 67.2, "highest_NQR_line_MHz": 14.4}, "Ta2": {"Vzz_1e21_V_per_m2": -2.14, "asymmetry": 0.0, "isotope": "181Ta", "quadrupole_coupling_size_MHz": 164, "highest_NQR_line_MHz": 35.1}, "Ta3": {"Vzz_1e21_V_per_m2": 2.32, "asymmetry": 0.0, "isotope": "181Ta", "quadrupole_coupling_size_MHz": 178, "highest_NQR_line_MHz": 38.1}, "Mn1": {"Vzz_1e21_V_per_m2": 0.35, "asymmetry": 0.0, "Vzz_axis": "along c", "isotope": "55Mn", "quadrupole_coupling_size_MHz": 2.81, "highest_NQR_line_MHz": 0.842}, "Mn2": {"Vzz_1e21_V_per_m2": 0.21, "asymmetry": 0.0, "Vzz_axis": "along c", "isotope": "55Mn", "quadrupole_coupling_size_MHz": 1.69, "highest_NQR_line_MHz": 0.508}, "Rh": {"Vzz_1e21_V_per_m2": -3.84, "asymmetry": 0.0}}}, "structure": {"cell": {"a": 3.042, "c": 15.653}, "sites": [["Ta", "1a", 0, 0, 0], ["Ta", "2g", 0, 0, 0.1942], ["Ta", "2g", 0, 0, 0.388], ["Mn", "2h", 0.5, 0.5, 0.0973], ["Mn", "2h", 0.5, 0.5, 0.293], ["Rh", "1d", 0.5, 0.5, 0.5]], "relaxed_in": "r²SCAN", "starting_structure": "a calculated one from the Alexandria database"}, "ground_state": {"method": "r²SCAN", "program": "dft", "energy_above_hull_meV_per_atom": 56, "magnetic_order": "ferromagnetic", "kind_of_order_is_decided_in_this_method": false}, "notes_on_the_results": {"notes": ["By Löwdin's projections, Mn1's d orbitals hold 5.99 electrons, and dxy + dx²−y² − (dxz + dyz)/2 − dz² is −0.01, with z along the axis of Vzz; Mn2's d orbitals hold 5.98 electrons, and dxy + dx²−y² − (dxz + dyz)/2 − dz² is −0.03, with z along the axis of Vzz. These counts move charge from anions to cations, so they compare only between sites with like neighbours, and to about 0.03 electron. A positive imbalance makes Vzz more positive, but uneven p orbitals, which aren't counted, often outweigh it.", "At Ta1, Ta2, Ta3 and Rh, a coarser mesh of k-points may change the gradient by up to a quarter, or by 0.04 × 10²¹ V/m² where it is small.", "The remaining notes are on the crystal's structure and ground state.", "The magnetic order is undecided, since the lowest states are too close to rank with confidence. DFT often gives a metal weak moments that the real one lacks, so this one's may not be real."]}, "run_times": {"this_property": ["r²SCAN single point with electric field gradients, 2 runs (10 atoms, spin-polarised): 71 s (1,350 k-points) and 1.8 min (2,888 k-points) on 16 vCPUs (AMD EPYC).", "r²SCAN single point (10 atoms, 576 k-points, spin-polarised): 1.8 min on 4 vCPUs (AMD EPYC).", "Together these used 55 vCPU-minutes."]}}